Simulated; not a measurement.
{"formula": "HfZrO4", "space_group": "P-1", "property": "a dopant's or impurity's charge states, levels and formation energy", "of": {"defect": "Sr on Hf's site"}, "series": ["Guests on Hf's site in HfZrO4 (P-1)", "Sr on Hf's site in different crystals"], "results": {"r²SCAN": {"method": {"name": "r²SCAN supercell at one k-point, searched from several starting structures in PBEsol, corrected for its size, and set against HSE06's band edges, with the energies of the states that are stable or nearly so from a larger supercell of 144 atoms", "program": "VASP 6.6.1 for the supercells and the alignment of the band edges, and our DFT code for the host's permittivities, gap in HSE06 and competing phases, with our own scripts for the search, the relaxations and the size correction", "known_error": "As it's run here, against 16 measured levels of s and p elements on a site (12 in Si or Ge), this method was 0.09 eV off on average, or 7% of the gap (34% at worst), where guessing mid-gap is 31% off. That passed our mark. It gave no value for 2 more. The tests of the method as it's run here weren't blind: the calculation, and our rules for which values count, were refined after results on those cases had been seen, though nothing was fitted to them. Localised holes have come out as much as 0.8 eV too deep, which for Zn in Ga₂O₃ was 108% of the measured depth. Formation energies were checked only for 8 interstitial 3d metals in Si, and were 0.43 eV (16%) from measured ones on average, and mostly too low.", "formation_energies": "They are VASP's, all lowered by 0.14 eV, which is our DFT code's difference from it on single points at a charge of −2, each with its own elements. That is because VASP's PAW files here are lighter."}, "values": {"host_band_gap_in_HSE06_eV": 5.38, "stable_charges": [0, -1, -2], "further_charges_may_be_stable": true, "transition_levels": [{"charges": "0/-1", "above_valence_band_eV": null, "below_conduction_band_eV": null}, {"charges": "-1/-2", "rests_on": "the carrier's orbital in the distorted cell without it, which avoids self-interaction", "above_valence_band_eV": 1.3, "below_conduction_band_eV": 4.08, "kind": "hole localised at the defect"}], "formation_energy_with_fermi_level_at_valence_band_top_eV": {"0": 4.49, "-1": 5.45, "-2": 6.75}, "formation_energy_with_fermi_level_in_mid_gap_eV": 1.37, "growth_for_these_energies": {"favours_the_defect": "most", "chemical_potentials_from_elements_at_0_K_eV": {"Sr": -5.72, "Hf": -9.21}, "in_equilibrium_with": ["O₂ gas at 1000 K and 1 bar", "solid SrHfO₃ from the Materials Project", "solid HfO₂ from the Materials Project"]}, "unpaired_electrons": {"0": 0, "-1": 1, "-2": 0}, "capture_of_a_carrier": {"charge_before": -1, "captures": "electron", "zero_phonon_line_eV": 4.08, "relaxation_energy_eV": 1.32, "mean_phonon_energy_meV": 65, "huang_rhys_factor": 20.4, "classical_barrier_to_nonradiative_capture_eV": 1.43, "emission_peak_if_radiative_eV": 2.75, "emission_width_at_300_K_eV": 0.75}}, "bader_charges": {"method": "Bader's partition of r²SCAN's density in our DFT code, on VASP's structures and spins, in units of e. They are usually much smaller than formal charges.", "by_the_cell's_charge": {"+2": {"guest": 1.63, "atom_that_it_replaces": 2.73, "nearest_neighbours": [{"element": "O", "count": 8, "mean_charge": -1.11, "in_the_perfect_crystal": -1.35}]}, "0": {"guest": 1.58, "atom_that_it_replaces": 2.73, "nearest_neighbours": [{"element": "O", "count": 7, "mean_charge": -1.18, "in_the_perfect_crystal": -1.36}]}, "−2": {"guest": 1.57, "atom_that_it_replaces": 2.73, "nearest_neighbours": [{"element": "O", "count": 7, "mean_charge": -1.35, "in_the_perfect_crystal": -1.36}]}}}, "second_code": {"method": "Our DFT code repeated the stable states in r²SCAN as single points on VASP's structures and spins, with its own PAW files and its own energies of the elements. It then searched each for a lower electronic state, with the spin free and the atoms held. The structures, the band edges, any change in a larger supercell and any hydrogen-like estimate are taken from the first calculation, so those aren't checked. For a localised carrier only the closed shell at its structure was repeated, since its energy is taken from that.", "levels_above_valence_band": {"(−1/−2)": {"VASP_eV": 1.3, "dft_eV": 1.3, "difference_as_percent_of_the_gap": 0.0}}, "formation_energy_from_the_elements_in_mid_gap": {"VASP_eV": 5.0, "dft_eV": 4.87, "difference_as_percent": -2.7}, "search_by_charge": {"+2": "It found no state more than 0.05 eV lower.", "0": "It found no state more than 0.05 eV lower.", "−2": "It found no state more than 0.05 eV lower."}}}, "HSE06": {"method": {"name": "HSE06 supercell at one k-point, with the atoms relaxed from where r²SCAN left them after a search in PBEsol, and corrected for its size, with r²SCAN's changes of energy in a larger supercell of 144 atoms", "program": "Our DFT code, after the semilocal runs in VASP 6.6.1, with our own scripts for the search, the relaxations and the size correction", "known_error": "As it's run here, against 18 measured levels of s and p elements on a site (13 in Si or Ge), this method was 0.08 eV off on average, or 9% of the gap (36% at worst), and mostly too high, where guessing mid-gap is 32% off. That passed our mark. The tests of the method as it's run here weren't blind: the calculation, and our rules for which values count, were refined after results on those cases had been seen, though nothing was fitted to them. It usually binds a localised hole less deeply than the study in r²SCAN does."}, "values": {"host_band_gap_eV": 5.45, "stable_charges": [0, -2], "further_charges_may_be_stable": true, "transition_levels": [{"charges": "0/-2", "above_valence_band_eV": 1.27, "below_conduction_band_eV": 4.18}]}}, "DD-RSH-CAM": {"method": {"name": "DD-RSH-CAM supercell at one k-point, with the atoms relaxed from where r²SCAN left them after a search in PBEsol, and corrected for its size, with r²SCAN's changes of energy in a larger supercell of 144 atoms", "program": "Our DFT code, after the semilocal runs in VASP 6.6.1, with our own scripts for the search, the relaxations and the size correction", "known_error": "As it's run here, against 16 measured levels of s and p elements on a site (13 in Si or Ge), this method was 0.10 eV off on average, or 10% of the gap (42% at worst), and mostly too high, where guessing mid-gap is 31% off. That passed our mark. It gave no value for 2 more. The tests of the method as it's run here weren't blind: the calculation, and our rules for which values count, were refined after results on those cases had been seen, though nothing was fitted to them. Localised holes have come out over 1 eV too deep, which for Li in MgO is over 150% of the measured depth."}, "values": {"host_band_gap_eV": 6.53, "stable_charges": [1, 0, -2], "further_charges_may_be_stable": true, "transition_levels": [{"charges": "+1/0", "above_valence_band_eV": 1.43, "below_conduction_band_eV": 5.1}, {"charges": "0/-2", "above_valence_band_eV": 1.98, "below_conduction_band_eV": 4.55}]}}}, "formation_energy_from_the_elements_in_mid_gap": {"about": "The guest comes from its element at 0 K, and any atom that it replaces returns to its own, so no compound limits their chemical potentials. The Fermi level is in the middle of HSE06's gap, and each method has its own lowest charge there. The elements have r²SCAN's structures and magnetic orders in each method, but for weak moments and moves worth under 0.05 eV, and any change that r²SCAN found in a larger supercell is added in each. Unless it's noted otherwise, the r²SCAN and rev-vdW-DF2 values are VASP's, shifted by our DFT code's difference from it on single points in r²SCAN. The HSE06 value comes from the same code and supercells as its levels, with no dispersion forces. The rev-vdW-DF2 value comes from single points in VASP on r²SCAN's structures and spins, at each charge within 0.5 eV of the lowest in r²SCAN. HSE06's and rev-vdW-DF2's formation energies haven't been checked against measurements. HSE06's value rests on elemental Hf, and a hybrid is poorly suited to a metal with partly filled d bands.", "r²SCAN": {"program": "VASP, shifted towards our DFT code", "charge": -2, "energy_eV": 4.87}, "HSE06": {"program": "our DFT code", "charge": -2, "energy_eV": 4.94, "by_charge_with_fermi_level_at_valence_band_top_eV": {"0": 7.85, "−2": 10.39}}, "rev-vdW-DF2": {"program": "VASP, shifted towards our DFT code", "charge": -2, "energy_eV": 4.38}, "agreement": {"on_the_sign": "they agree", "spread_eV": 0.56, "spread_as_percent_of_the_mean_size": 12}}, "explaining_quantities": {"about": "These are for the first supercell, and the charges that came out stable, except those whose energy is only an estimate. Each functional relaxes from the last one's structure, and stops once it's predicted to gain under 8 meV more (16 in r²SCAN, after its first step), so distances may be a few hundredths of an Å off its own minimum, or still the last one's. One k-point can split bonds that should be equal, by as much as 6% for a soft centre in a narrow gap, and so a splitting of that size doesn't show a real distortion. A guest's move off its site may be false too. Orbitals are Kohn–Sham ones at the supercell's one k-point, which misses the band edges, and count from that functional's own valence-band top with no correction for the cell's charge, so they aren't transition levels. The nearest atoms needn't all be bonded.", "host_band_edges_on_r²SCAN's_structure_with_the_mean_potentials_aligned": {"r²SCAN": {"valence_band_top_eV": 0.0, "conduction_band_bottom_eV": 4.29}, "HSE06": {"valence_band_top_eV": -0.7, "conduction_band_bottom_eV": 4.68}}, "host_static_permittivity_in_r²SCAN_principal_values": [15.5, 19.6, 21.4], "r²SCAN": {"moments_and_shares": "within VASP's atomic spheres", "nearest_atoms_of_the_replaced_atom_Å": {"O": [2.04, 2.05, 2.13, 2.14, 2.15, 2.23, 2.25]}, "by_charge": {"+2": {"is_settled": false, "nearest_atoms_Å": {"O": [2.31, 2.32, 2.43, 2.44, 2.47, 2.53, 2.77, 2.78]}, "guest_off_its_site_Å": 0.79, "largest_move_of_a_host_atom_Å": 1.14, "the_cell's_moment_μB": 0, "highest_filled_orbital": {"eV": -0.05, "percent_on_the_guest": 0}, "lowest_empty_orbital": {"eV": 3.39, "percent_on_the_guest": 4}}, "0": {"nearest_atoms_Å": {"O": [2.29, 2.39, 2.41, 2.41, 2.43, 2.48]}, "guest_off_its_site_Å": 0.18, "largest_move_of_a_host_atom_Å": 1.52, "the_cell's_moment_μB": 0, "highest_filled_orbital": {"eV": -0.06, "percent_on_the_guest": 1}, "lowest_empty_orbital": {"eV": 3.82, "percent_on_the_guest": 0}}, "-1": {"nearest_atoms_Å": {"O": [2.32, 2.33, 2.41, 2.41, 2.47, 2.48]}, "guest_off_its_site_Å": 0.16, "largest_move_of_a_host_atom_Å": 0.48, "percent_of_the_trapped_carrier_on_the_guest": 6}, "-2": {"no_atom_moved_in_this_functional": true, "nearest_atoms_Å": {"O": [2.26, 2.32, 2.41, 2.43, 2.44, 2.47]}, "guest_off_its_site_Å": 0.1, "largest_move_of_a_host_atom_Å": 0.3, "the_cell's_moment_μB": 0, "highest_filled_orbital": {"eV": 0.01, "percent_on_the_guest": 0}, "lowest_empty_orbital": {"eV": 4.54, "percent_on_the_guest": 0}}}}, "HSE06": {"moments_and_shares": "Hirshfeld's and Voronoi's, in our DFT code", "nearest_atoms_of_the_replaced_atom_Å": {"O": [2.05, 2.06, 2.14, 2.14, 2.16, 2.24, 2.25]}, "by_charge": {"+2": {"is_settled": false, "nearest_atoms_Å": {"O": [2.31, 2.31, 2.43, 2.43, 2.49, 2.53, 2.76, 2.78]}, "guest_off_its_site_Å": 0.77, "largest_move_of_a_host_atom_Å": 1.14, "the_cell's_moment_μB": 0, "highest_filled_orbital": {"eV": -0.04, "percent_on_the_guest": 0}, "lowest_empty_orbital": {"eV": 5.27, "percent_on_the_guest": 2}}, "0": {"nearest_atoms_Å": {"O": [2.29, 2.39, 2.4, 2.41, 2.41, 2.48]}, "guest_off_its_site_Å": 0.18, "largest_move_of_a_host_atom_Å": 1.52, "the_cell's_moment_μB": 0, "highest_filled_orbital": {"eV": -0.04, "percent_on_the_guest": 1}, "lowest_empty_orbital": {"eV": 5.33, "percent_on_the_guest": 2}}, "-2": {"nearest_atoms_Å": {"O": [2.27, 2.32, 2.41, 2.42, 2.44, 2.46]}, "guest_off_its_site_Å": 0.1, "largest_move_of_a_host_atom_Å": 0.29, "the_cell's_moment_μB": 0, "highest_filled_orbital": {"eV": -0.01, "percent_on_the_guest": 0}, "lowest_empty_orbital": {"eV": 5.71, "percent_on_the_guest": 0}}}}, "DD-RSH-CAM": {"moments_and_shares": "Hirshfeld's and Voronoi's, in our DFT code", "nearest_atoms_of_the_replaced_atom_Å": {"O": [2.05, 2.06, 2.13, 2.14, 2.15, 2.26, 2.26]}, "by_charge": {"+2": {"is_settled": false, "nearest_atoms_Å": {"O": [2.3, 2.31, 2.41, 2.42, 2.51, 2.54, 2.76, 2.79]}, "guest_off_its_site_Å": 0.75, "largest_move_of_a_host_atom_Å": 1.14, "the_cell's_moment_μB": 0, "highest_filled_orbital": {"eV": -0.05, "percent_on_the_guest": 0}, "lowest_empty_orbital": {"eV": 6.45, "percent_on_the_guest": 1}}, "+1": {"nearest_atoms_Å": {"O": [2.25, 2.26, 2.36, 2.39, 2.45, 2.46, 2.52]}, "guest_off_its_site_Å": 0.24, "largest_move_of_a_host_atom_Å": 1.39, "the_cell's_moment_μB": 1, "moment_on_the_guest_μB": 0.02, "highest_filled_orbital": {"eV": -0.09, "percent_on_the_guest": 0}, "lowest_empty_orbital": {"eV": 3.47, "percent_on_the_guest": 3}}, "0": {"nearest_atoms_Å": {"O": [2.27, 2.29, 2.39, 2.4, 2.41, 2.41, 2.47]}, "guest_off_its_site_Å": 0.18, "largest_move_of_a_host_atom_Å": 1.53, "the_cell's_moment_μB": 0, "highest_filled_orbital": {"eV": -0.08, "percent_on_the_guest": 0}, "lowest_empty_orbital": {"eV": 6.36, "percent_on_the_guest": 2}}, "-2": {"nearest_atoms_Å": {"O": [2.27, 2.33, 2.41, 2.43, 2.43, 2.46]}, "guest_off_its_site_Å": 0.11, "largest_move_of_a_host_atom_Å": 0.28, "the_cell's_moment_μB": 0, "highest_filled_orbital": {"eV": 0.0, "percent_on_the_guest": 0}, "lowest_empty_orbital": {"eV": 6.79, "percent_on_the_guest": 0}}}}}, "structure": {"host": {"relaxed_in": "r²SCAN", "relaxed_by": "our DFT code", "cell": {"a": 5.133, "b": 5.204, "c": 5.312, "alpha": 89.89, "beta": 80.57, "gamma": 89.85}, "sites": [["Hf", "2i", 0.2229, 0.4587, 0.2084], ["Zr", "2i", 0.2246, 0.0427, 0.7095], ["O", "2i", 0.0505, 0.7554, 0.9784], ["O", "2i", 0.052, 0.7403, 0.4782], ["O", "2i", 0.4289, 0.167, 0.3435], ["O", "2i", 0.4318, 0.3345, 0.8447]], "starting_structure": "an ordered model of a disordered alloy, made by putting other elements into a structure from the Materials Project or the Crystallography Open Database and relaxing it with the learned potential PET-OMat"}, "defect_in_r²SCAN": {"supercell_vectors_Å": [[-6.006, 5.199, -5.218], [-6.042, -5.209, -5.214], [-3.35, 0.023, 10.493]], "the_16_nearest_atoms_from_the_guest_by_charge_Å": {"+2, not settled": [["O", -1.38, 1.17, 1.43], ["O", 0.59, -2.17, 0.55], ["O", 0.2, -1.11, -2.15], ["O", -2.0, -1.39, -0.14], ["O", 2.15, 0.92, -0.79], ["O", -1.76, 1.22, -1.35], ["O", -1.9, -1.48, 1.36], ["O", 1.43, 1.3, 2.0], ["Hf", 1.88, -0.17, -2.63], ["O", 0.56, 3.2, 0.56], ["O", 0.69, 1.42, -3.06], ["O", 1.05, -1.16, 3.11], ["Zr", 2.44, 2.48, 0.64], ["O", 2.9, -1.6, -1.23], ["Zr", -0.12, -2.69, 2.37], ["Zr", -2.84, 2.19, 0.3]], "0": [["O", 2.07, 0.87, -0.37], ["O", -0.82, 1.5, 1.53], ["O", -1.28, 1.49, -1.37], ["O", -1.13, -1.28, 1.7], ["O", 0.99, -1.01, -1.95], ["O", 1.03, -2.03, -0.85], ["O", -1.74, -1.32, -1.18], ["Zr", -2.29, 2.46, 0.35], ["Hf", 2.64, 0.34, -2.26], ["Hf", -1.79, 0.31, 3.02], ["Zr", -2.22, -2.74, 0.32], ["Zr", -0.5, -2.39, -2.62], ["Hf", -2.74, 0.3, -2.29], ["O", 1.54, -0.77, 3.16], ["O", 1.24, 1.67, -2.95], ["Zr", 0.32, -2.39, 2.7]], "-1": [["O", 1.08, -1.88, 0.68], ["O", -0.85, 1.5, 1.55], ["O", 2.11, 0.92, -0.39], ["O", 0.72, -0.76, -2.17], ["O", -1.31, 1.57, -1.28], ["O", -1.77, -1.31, -1.12], ["O", -1.32, -1.22, 1.72], ["Hf", 2.41, 0.25, -2.36], ["Zr", -2.33, 2.5, 0.41], ["Zr", 0.37, -2.3, 2.57], ["Hf", -2.73, 0.31, -2.17], ["Zr", -0.51, -2.27, -2.64], ["Zr", -2.28, -2.68, 0.39], ["Hf", -1.85, 0.32, 3.03], ["O", 2.09, 1.85, 2.29], ["O", -3.5, 0.93, -0.26]], "-2": [["O", 1.99, 1.0, -0.39], ["O", 1.14, -1.85, 0.69], ["O", -0.78, 1.53, 1.56], ["O", -1.26, 1.6, -1.3], ["O", 0.79, -0.74, -2.17], ["O", -1.73, -1.29, -1.13], ["O", -1.26, -1.2, 1.75], ["Hf", 2.47, 0.34, -2.26], ["Zr", -2.26, 2.53, 0.42], ["Zr", 0.44, -2.26, 2.58], ["Hf", -2.67, 0.33, -2.2], ["Zr", -2.21, -2.67, 0.4], ["Zr", -0.46, -2.22, -2.65], ["Hf", -1.8, 0.35, 3.04], ["O", -3.42, 0.95, -0.26], ["O", 2.18, 1.88, 2.31]]}}}, "notes": {"on all the methods": ["Charges from +2 to −2 were calculated, in a supercell of 72 atoms whose images lie 9.5 Å apart. There, at one mean-value k-point, away from Γ, VASP relaxed 99 defect structures with PBEsol, and then, with r²SCAN, the best at each charge that the defect held. A relaxation stops, often at its first step in the second functional, once it is predicted to gain under 4 meV more in the first or 8 meV in the second (16 after its first step), and that gain is counted. One that runs out of steps may have up to 50 meV left. The size correction (after Kumagai and Oba) uses a static permittivity of 16 to 21 by axis. Of the structures in PBEsol, 40 began from random distortions, at charges of +2, +1, 0 and −2, and 34 of these came to no usable end. Where PBEsol left other forms near the best there, the lowest few were relaxed in r²SCAN too. Last, three in PBEsol began from the best structure of a nearby charge. That stage found no clearly lower state that is counted.", "This Sr has no valence electron left to give once the defect's charge is −2, so at 0 and +2 the further holes are on the host's atoms.", "Only the nearest neighbours are listed, so longer bonds may be left out.", "Every value leaves out spin–orbit coupling, which in r²SCAN hardly changes the host's gap.", "The host was relaxed with its symmetry kept. On a coarser k-mesh that both codes took, VASP's gap with the supercell's PAW files differs from our DFT code's in HSE06 by −0.027 eV (−0.5%), and in DD-RSH-CAM by −0.047 eV (−0.7%). The conduction-band bottom is set by our DFT code's gap, so depths below it from VASP's cells would change by as much against VASP's own.", "DD-RSH-CAM's share of exact exchange comes from the electronic permittivity in r²SCAN, and wasn't made self-consistent. Fitted to the screening in the random-phase approximation on r²SCAN's bands, its inverse range is 1.49 Å⁻¹.", "The search can still miss a lower structure. In 91 settled defects of a random sample, twelve further random starting structures at each charge that they held lowered the least energy at some Fermi level by over 0.1 eV in 11, in r²SCAN's first supercell. The median of those falls was 0.4 eV (17% of the gap), and the largest 1.9 eV. Counting unstable charges too, 27 of 424 states fell by over 0.1 eV. This record's values include no such further random structures.", "To scale any error here, 0.1 eV is 1.9% of this crystal's gap in HSE06. The tests and other runs of ours that the methods' notes cite mostly used earlier builds of the programs."], "on r²SCAN": ["Aligned by the mean electrostatic potential, HSE06's valence-band top lies 0.70 eV below r²SCAN's, and its conduction-band bottom 0.39 eV above r²SCAN's, whose gap is 4.29 eV with the supercell's settings. Unless it is said below, a deep level stays put while those edges move, so its depth changes by that edge's shift.", "With r²SCAN, VASP also relaxed the states that are stable or nearly so in a larger supercell, of 144 atoms whose images lie 12.4 Å apart, and corrected them likewise. That changed their energies by +0.25 eV at +2, +0.05 eV at 0, −0.04 eV at −1 with the hole trapped and −0.07 eV at −2. The results include those changes, while the structures and the relaxation that follows a capture are the first cell's. Any other charge takes the change of the nearest one that was repeated without a trapped carrier. Counting from the valence-band top, the first cell alone gave (+2/0) unsettled at 0.25 eV; (0/−1) unsettled at 1.05 eV; (−1/−2) at 1.33 eV.", "The level (0/−1) isn't settled, since if the localised hole comes out too deep, it comes out too near the valence band. The crossing (0/−2) doesn't depend on that, and lies 1.13 eV above the valence-band top. At the level (−1/−2) the hole is localised on a pair of O that were 2.43 Å apart. Its energy is taken from the orbital that it empties, in the distorted cell with that orbital filled, since r²SCAN would spread it out, and moves with the valence-band top from r²SCAN to HSE06.", "At a charge of −2, it has 7 O at 2.26 to 2.47 Å, where Hf had 7 O at 2.04 to 2.25 Å. At a charge of +2, it has 8 O at 2.31 to 2.78 Å, where Hf had 7 O at 2.04 to 2.25 Å, and lies 0.8 Å off the site, and 2 O atoms have moved 1.0 to 1.1 Å off their sites, and two O have formed a bond of 1.49 Å. At a charge of −1 the defect has the localised hole. It is shared by two O, which close from 2.43 to 2.13 Å and hold 50% and 30% of its orbital.", "At a charge of −1 the defect can capture an electron from the conduction-band bottom, which frees 4.08 eV. The atoms then move, by 2.8 amu^½ Å in mass-weighted distance, and give 1.32 eV to phonons, so the emission peaks at 2.75 eV. Of that relaxation, 0.27 eV is the correction for the cell's size, mostly for the ions' polarisation beyond it. The motion and its forces are only those within the cell. By the forces that set off that motion, the phonons' mean energy is 65 meV, and so the Huang–Rhys factor is 20. That makes the band 0.69 eV wide at half its height in the cold, and 0.75 eV at 300 K. The two states' parabolas cross 1.4 eV up, which is the classical barrier to capture without light. Any error in HSE06's gap passes into these energies. Stiff modes rule the phonons' mean energy, so the Huang–Rhys factor is a lower bound. The electron is taken from its band's edge, though by this method it first traps itself in this crystal, by 0.17 eV, which would lower the zero-phonon line by as much. In our tests of an earlier version of this method in GaN, emission peaks were 0.15 to 0.9 eV too low, or 4 to 26% of its gap.", "These further numbers aren't settled. A state at a charge of +1 isn't counted, since this method can't put a further, loosely held hole on the same footing as the trapped first one. If it is counted, then by r²SCAN's own states, at +2, +1, 0 and −2, without the trapped one, the metastable (+2/+1) lies 0.36 eV above the valence-band top. A carrier in a wide orbital is counted from its band edge there, and moves with it from r²SCAN to HSE06. The energy of so spread a hole depends on the cell. At its one k-point, the perfect crystal's highest filled level lies 0.05 eV below the valence-band top.", "At a charge of +2, some of the holes are in a bond between the host's own O atoms. In r²SCAN the lowest such bond that we found in the perfect crystal, calculated likewise, has its own level (+2/0) 0.42 eV above the valence-band top. The defect's state in r²SCAN lies 0.55 eV higher than it would with such holes in such bonds far away, so they are taken as the host's, and that method counts no charge from +2 up. By this method a hole also traps itself in the perfect crystal, by 0.35 eV, so no more than the rest of its depth binds it to the defect. Whether a charge more positive than 0 is stable isn't known, since that turns on an energy that this method can't give.", "These numbers aren't settled, and are only for information. With the Fermi level at the valence-band top, the formation energy came out at 4.20 eV at a charge of +2. Counted from the valence-band top, the runs put the level (+2/0) at 0.14 eV and the level (0/−1) at 0.96 eV.", "O₂ is taken as no richer than at 1000 K and 1 bar, and all else is at 0 K. With the Fermi level less than 2.00 eV below the conduction-band bottom its energy is below zero, so it would form until it had pushed the Fermi level back.", "The charge −1 is stable by only 0.17 eV, which is within this method's error, so it may not be stable at all. HSE06 often makes so wide a gap too narrow, by a few tenths of an eV or, in the widest, by over 2 eV, so levels may lie further from one edge or both than is given, and one just inside the true gap may be missed. The edges' error also passes into the formation energies of charged states, and of those with a shallow or localised carrier.", "The chemical potentials rest on energies at 0 K in r²SCAN, by our DFT code, of the elements, the host and any competing phases, each relaxed within its symmetry and searched for lower magnetic states in small cells. Those phases were picked from lists of known and predicted crystals by earlier calculations and learned potentials' estimates, so one may have been missed. Unmeasured cells that seem to be only the host with a little of the guest weren't counted.", "Between the charges +2 and 0 this Sr's Bader charge changes by only 0.05 e, so the carriers that make that difference probably lie mostly on the host's atoms.", "Between the charges 0 and −2 this Sr's Bader charge changes by only 0.01 e, so the carriers that make that difference probably lie mostly on the host's atoms."], "on HSE06": ["Our DFT code then relaxed the perfect cell and five of the defect's structures in HSE06, on the same lattice. The perfect cell's atoms moved by up to 0.02 Å, which gained 0.10 eV, and the defect's structures were given the same moves beforehand. The valence-band top and the gap of 5.45 eV are HSE06's by our DFT code for the crystal's own cell, whose atoms were relaxed likewise, but on a k-mesh and with its symmetry kept. That widened the gap by 0.07 eV.", "At a charge of +2, some of the holes are in a bond between the host's own O atoms. In HSE06 the lowest such bond that we found in the perfect crystal, calculated likewise, has its own level (+2/0) 0.58 eV above the valence-band top. The defect's state in HSE06 lies 0.51 eV higher than it would with such holes in such bonds far away, so they are taken as the host's, and that method counts no charge from +2 up. Whether a charge more positive than 0 is stable isn't known.", "At each structure's end our DFT code searched for a lower electronic state, with the net spin free. The atoms were held in that search, so it can miss a state that is lower only once they have moved. For the states that count it found none more than 0.03 eV lower.", "With r²SCAN, VASP also relaxed the states that are stable or nearly so in a larger supercell, of 144 atoms whose images lie 12.4 Å apart, and corrected them likewise. That changed their energies by +0.25 eV at +2, +0.05 eV at 0, −0.04 eV at −1 and −0.07 eV at −2. HSE06 wasn't run in that cell, and its energies at those charges are given the same changes. Any other charge takes the change of the nearest one that was repeated without a trapped carrier. Where its own hole is spread and not trapped, that state takes the change of the one without it.", "As the Fermi level rises through the gap, the defect's charge seems to go from +2 to 0, then −2. (+2/0) isn't settled: at a charge of +1, its electron might trap itself in so polar a crystal, and no distortion that would trap it was calculated. Whatever that state's energy, the charges +2 and 0 cross 0.32 eV above the valence-band top and 5.12 eV below the conduction-band bottom. The charge of 0 may not be stable at all, since the state at a charge of +1 may lie lower. (0/−2) lies 1.27 eV above the valence-band top and 4.18 eV below the conduction-band bottom. It takes more than one electron at once (negative U), and there the charge −1 lies 0.22 eV higher.", "Counting from the valence-band top, the study from r²SCAN's energies, in HSE06's gap of 5.38 eV on r²SCAN's structure, has (+2/0) unsettled at 0.15 eV; (0/−1) unsettled at 0.96 eV; (−1/−2) at 1.30 eV. That study's energy at a charge of −1 isn't plain r²SCAN's, whose self-interaction tends to spread a carrier. The trapped hole's energy is taken from its orbital, as calculated in the same structure without that carrier. Not all of that study's levels are settled.", "At a charge of −2, it has 7 O at 2.27 to 2.46 Å, where Hf had 7 O at 2.05 to 2.25 Å. At a charge of +2, it has 8 O at 2.31 to 2.78 Å, where Hf had 7 O at 2.05 to 2.25 Å, and lies 0.8 Å off the site, and 2 O atoms have moved 1.1 Å off their sites, and two O have formed a bond of 1.44 Å.", "The defect's own relaxation in HSE06 gained 0.08 eV at +2, 0.05 eV at 0, 0.02 eV at −1 and 0.01 eV at −2. With self-interaction taken out, the study in r²SCAN traps a hole 1.30 eV from the valence-band top, at a charge of −1. Methods can differ by half an eV or more on such a carrier, even on one structure.", "The following capture's numbers are only for information, and aren't settled, since one of its two states isn't counted as stable. At a charge of 0 the defect can capture an electron from the conduction-band bottom, which frees 3.95 eV. The atoms then rearrange, by 8.8 amu^½ Å in mass-weighted distance, and give 3.91 eV to phonons, so the emission peaks at 0.04 eV. Of that relaxation, 0.27 eV is the correction for the cell's size, mostly for the ions' polarisation beyond it. The motion and its forces are only those within the cell. An atom moves by 1.5 Å or more, even to the nearest copy of the final structure. Any error in HSE06's gap passes into these energies. So this capture's relaxation may include a step from one well to another, which one pair of parabolas doesn't describe, and no phonon energy, Huang–Rhys factor, barrier or width is given. This capture is at the level (0/−1), 1.50 eV above the valence-band top and 3.95 eV below the conduction-band bottom. That isn't among the levels above, since the state at a charge of −1 misses being stable by 0.22 eV where it comes nearest. In that state, with one unpaired electron and 90% of the atoms' spin on two O, it has 7 O at 2.27 to 2.48 Å, where Hf had 7 O at 2.05 to 2.25 Å.", "These further numbers aren't settled. A state at a charge of +1 isn't counted, since a carrier is held only weakly or loosely, and a distortion that wasn't calculated might trap it. If it is counted, then by HSE06's own states, at +2, +1, 0, −1 and −2, (+2/+1) lies 0.02 eV inside the valence band, and (+1/0) lies 0.67 eV above the valence-band top.", "HSE06 often makes so wide a gap too narrow, by a few tenths of an eV or, in the widest, by over 2 eV, so levels may lie further from one edge or both than is given, and one just inside the true gap may be missed."], "on DD-RSH-CAM": ["Our DFT code then relaxed the perfect cell and five of the defect's structures in DD-RSH-CAM, on the same lattice. The perfect cell's atoms moved by up to 0.06 Å, which gained 0.20 eV, and the defect's structures were given the same moves beforehand. The valence-band top and the gap of 6.53 eV are DD-RSH-CAM's by our DFT code for the crystal's own cell, whose atoms were relaxed likewise, but on a k-mesh and with its symmetry kept. That widened the gap by 0.14 eV. DD-RSH-CAM's share of exact exchange falls from 100% at short range to 21% at long range, which is the inverse of the crystal's electronic permittivity, and is half way between at 0.3 Å. Where a band edge is made of d levels whose shell isn't full, DD-RSH-CAM's gap can be far too wide: by 1 to 3 eV in the monoxides from MnO to NiO (Liu et al., 2020, J. Phys.: Condens. Matter 32, 015502). In our tests it is 0.7 eV too wide in TiO₂, whose shell is empty, and in LiCoO₂, whose cobalt has no moment, it is 6.5 eV where HSE06 gives 4.2.", "At a charge of +2, some of the holes are in a bond between the host's own O atoms. In DD-RSH-CAM the lowest such bond that we found in the perfect crystal, calculated likewise, has its own level (+2/0) 1.29 eV above the valence-band top. The defect's state in DD-RSH-CAM lies 0.43 eV higher than it would with such holes in such bonds far away, so they are taken as the host's, and that method counts no charge from +2 up. Whether a charge more positive than +1 is stable isn't known.", "At each structure's end our DFT code searched for a lower electronic state, with the net spin free. The atoms were held in that search, so it can miss a state that is lower only once they have moved. For the states that count it found none more than 0.03 eV lower.", "With r²SCAN, VASP also relaxed the states that are stable or nearly so in a larger supercell, of 144 atoms whose images lie 12.4 Å apart, and corrected them likewise. That changed their energies by +0.25 eV at +2, +0.05 eV at 0, −0.04 eV at −1 and −0.07 eV at −2. DD-RSH-CAM wasn't run in that cell, and its energies at those charges are given the same changes. Any other charge takes the change of the nearest one that was repeated without a trapped carrier. Where its own hole is spread and not trapped, that state takes the change of the one without it.", "As the Fermi level rises through the gap, the defect's charge seems to go from +2 to +1, then 0, then −2. (+2/+1) isn't settled, and came out 0.72 eV above the valence-band top and 5.81 eV below the conduction-band bottom. (+1/0) lies 1.43 eV above the valence-band top and 5.10 eV below the conduction-band bottom. (0/−2) lies 1.98 eV above the valence-band top and 4.55 eV below the conduction-band bottom. It takes more than one electron at once (negative U), and there the charge −1 lies 0.13 eV higher.", "Counting from the valence-band top, the study from r²SCAN's energies, in HSE06's gap of 5.4 eV, has (+2/0) unsettled at 0.15 eV; (0/−1) unsettled at 0.96 eV; (−1/−2) at 1.30 eV. That puts (−1/−2) 4.08 eV below HSE06's conduction-band bottom. That study's energy at a charge of −1 isn't plain r²SCAN's, whose self-interaction tends to spread a carrier. The trapped hole's energy is taken from its orbital, as calculated in the same structure without that carrier. Not all of that study's levels are settled.", "At a charge of −2, it has 7 O at 2.27 to 2.46 Å, where Hf had 7 O at 2.05 to 2.26 Å. At a charge of 0, it has 7 O at 2.27 to 2.47 Å, where Hf had 7 O at 2.05 to 2.26 Å, and one O atom has moved 1.5 Å off its site, and two O have formed a bond of 1.45 Å. At a charge of +1, with one unpaired electron and 87% of the atoms' spin on two O, it has 7 O at 2.25 to 2.52 Å, where Hf had 7 O at 2.05 to 2.26 Å, and one O atom has moved 1.4 Å off its site, and two O have formed a bond of 1.29 Å. At a charge of +2, it has 8 O at 2.30 to 2.79 Å, where Hf had 7 O at 2.05 to 2.26 Å, and lies 0.8 Å off the site, and 2 O atoms have moved 1.1 Å off their sites, and two O have formed a bond of 1.43 Å.", "The defect's own relaxation in DD-RSH-CAM gained 0.15 eV at +2, 0.39 eV at +1, 0.06 eV at 0, 0.04 eV at −1 and 0.02 eV at −2. With self-interaction taken out, the study in r²SCAN traps a hole 1.30 eV from the valence-band top, at a charge of −1. Methods can differ by half an eV or more on such a carrier, even on one structure.", "The following capture's numbers are only for information, and aren't settled, since one of its two states isn't counted as stable. At a charge of 0 the defect can capture an electron from the conduction-band bottom, which frees 4.42 eV. The atoms then rearrange, by 8.8 amu^½ Å in mass-weighted distance, and give 4.04 eV to phonons, so the emission peaks at 0.38 eV. Of that relaxation, 0.28 eV is the correction for the cell's size, mostly for the ions' polarisation beyond it. The motion and its forces are only those within the cell. An atom moves by 1.5 Å or more, even to the nearest copy of the final structure. Any error in DD-RSH-CAM's gap passes into these energies. So this capture's relaxation may include a step from one well to another, which one pair of parabolas doesn't describe, and no phonon energy, Huang–Rhys factor, barrier or width is given. This capture is at the level (0/−1), 2.11 eV above the valence-band top and 4.42 eV below the conduction-band bottom. That isn't among the levels above, since the state at a charge of −1 misses being stable by 0.13 eV where it comes nearest. In that state, with one unpaired electron and 90% of the atoms' spin on two O, it has 7 O at 2.27 to 2.47 Å, where Hf had 7 O at 2.05 to 2.26 Å.", "The search can miss holes that are trapped on separate anions, and the hybrid was given a further start for them only where its notes say so, on one choice of atoms. So a state with several holes may lie lower than any here, by some tenths of an eV or more, which would move or add levels on the valence band's side."]}, "run_times": ["HSE06 single point, with a search for lower states, in our DFT code, 2 runs (72 atoms): 518 to 939 s each on 8 vCPUs (AMD EPYC, Intel Xeon).", "HSE06 relaxation, with a search for lower states, in our DFT code, 6 runs (72 atoms): 307 to 1,653 s each on 8 vCPUs (AMD EPYC, Intel Xeon).", "HSE06 band edges of the host in our DFT code (12 atoms): 26 s on 16 vCPUs (AMD EPYC).", "HSE06 relaxation of the host's own cell in our DFT code (12 atoms): 180 s on 8 vCPUs (Intel Xeon).", "HSE06 band edges of the host in our DFT code (12 atoms): 40 s on 8 vCPUs (AMD EPYC).", "DD-RSH-CAM single point, with a search for lower states, in our DFT code, 2 runs (72 atoms): 713 to 738 s each on 8 vCPUs (AMD EPYC).", "DD-RSH-CAM relaxation, with a search for lower states, in our DFT code, 6 runs (72 atoms): 609 to 6,384 s each on 8 vCPUs (AMD EPYC, Intel Xeon).", "DD-RSH-CAM band edges of the host in our DFT code (12 atoms): 32 s on 16 vCPUs (AMD EPYC).", "DD-RSH-CAM relaxation of the host's own cell in our DFT code (12 atoms): 278 s on 8 vCPUs (Intel Xeon).", "DD-RSH-CAM band edges of the host in our DFT code (12 atoms): 132 s on 8 vCPUs (AMD EPYC).", "HSE06 single point of a reference in our DFT code, 2 runs (1 to 2 atoms): 17 to 61 s each on 8 vCPUs (AMD EPYC).", "r²SCAN single point, with a search for lower states, in our DFT code, 5 runs (72 atoms): 38 to 354 s each on 8 vCPUs (AMD EPYC, Intel Xeon).", "r²SCAN single point of a reference in our DFT code, 2 runs (1 to 2 atoms): 3 to 7 s each on 8 vCPUs (AMD EPYC)."]}